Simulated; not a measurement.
{"formula": "Ca5Si3F", "space_group": "I4/mcm", "property": "magnetic moments under pressure", "method": {"name": "r²SCAN, from cells of slightly less and more volume with the shape and atoms relaxed, at 0 K", "program": "dft", "known_error": "In our tests of r²SCAN on three strongly magnetic metals, the net moment's fall with pressure was within 12% of the measured one in two of them, but three times too small in YFe₂, and in 29 crystals whose d ln m/d ln V was 1 or more, another meta-GGA found no magnetic order in half, and typically differed by a factor of two in the rest."}, "caution": "The crystal's structure or ground state is in some doubt; see the notes after the results.", "values": {"log_moment_slope_with_log_volume": 0.29, "hydrostatic_bulk_modulus_GPa": 49.1}, "structure": {"cell": {"a": 7.638, "c": 14.628}, "sites": [["Ca", "4c", 0, 0, 0], ["Ca", "16l", 0.1664, 0.6664, 0.1501], ["Si", "4a", 0, 0, 0.25], ["Si", "8h", 0.3893, 0.8893, 0], ["F", "4b", 0, 0.5, 0.25]], "relaxed_in": "r²SCAN", "starting_structure": "a calculated one from the Alexandria database"}, "ground_state": {"method": "r²SCAN", "program": "dft", "energy_above_hull_meV_per_atom": 6, "magnetic_order": "ferromagnetic"}, "notes_on_the_results": {"notes": ["With 2% less and more volume (steps of 0.02 in ln V), and the shape and atoms relaxed, in the same magnetic order, the pressure changes by +1.02 and −0.94 GPa, which is a bulk modulus of 49.1 GPa. Each 1% of volume changes a by 0.31% and c by 0.39%.", "The integral of the spin density's size, which is 0.11 μB per atom, changes by −0.61% when squeezed and by +0.54% when stretched, so d ln m/d ln V is 0.29. The net moment changes by −0.006 and +0.005 μB per formula unit.", "The remaining notes are on the crystal's structure and ground state.", "DFT often gives a metal weak moments that the real one lacks, so this one's may not be real."]}, "run_times": {"this_property": ["r²SCAN relaxation in a fixed cell, 7 runs (18 atoms, 200 k-points, spin-polarised): from 16 s (2 steps) to 35 s (3 steps) on 16 vCPUs (AMD EPYC), summing to 2.9 min."]}}